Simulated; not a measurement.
{"formula": "La2Mg7", "space_group": "R-3m", "property": "plasma frequency and Fermi velocity", "method": {"name": "r²SCAN", "program": "The DFT code and BoltzTraP2 26.3.1", "known_error": "In our tests on 28 metals, its plasma frequencies missed the measured ones by 13% in the median and were mostly too high, most of all in the magnets Fe and FeSn, at 1.7 and 2.6 times the measured."}, "notes": ["BoltzTraP2 interpolated the bands from 910 irreducible k-points. The sums over the Fermi surface are at 300 K, without spin–orbit coupling. The plasma frequency is Drude's, unscreened. All electrons are taken to have one mean free path λ, which isn't calculated. Correlations that make electrons heavier are left out."], "structure": {"cell": {"a": 6.12, "c": 45.019}, "sites": [["La", "6c", 0, 0, 0.3473], ["La", "6c", 0, 0, 0.4472], ["Mg", "3a", 0, 0, 0], ["Mg", "6c", 0, 0, 0.1111], ["Mg", "6c", 0, 0, 0.2216], ["Mg", "9d", 0.5, 0, 0.5], ["Mg", "18h", 0.1656, 0.8344, 0.723]], "relaxed_in": "r²SCAN", "starting_structure": "a calculated one from the Alexandria database"}, "values": {"plasma_frequency_eV": 2.77, "rms_fermi_velocity_1e5_m_per_s": 3.26, "resistivity_times_mean_free_path_1e-16_ohm_m2": 22.3, "lowest_plasma_frequency_eV": 2.66, "highest_plasma_frequency_eV": 2.96, "resistivity_times_mean_free_path_along_best_axis_1e-16_ohm_m2": 19.5, "resistivity_times_mean_free_path_along_worst_axis_1e-16_ohm_m2": 24.1}, "ground_state": {"method": "r²SCAN", "program": "dft", "energy_above_hull_meV_per_atom": 40, "magnetic_order": "none"}, "notes_on_the_results": {"notes": ["The plasma frequency is 2.66 eV in the ab plane and 2.96 along c, with a root mean square of 2.77. On their own k-mesh, these sums have 0.75 states per eV and atom at the Fermi level.", "The resistivity times λ is 24.1 × 10⁻¹⁶ Ω m² in the ab plane and 19.5 along c, with a harmonic mean of 22.3."]}, "run_times": {"this_property": ["r²SCAN single point with band energies, 9 runs (18 atoms, 100 k-points): from 9 s (bands at 21 k-points) to 84 s (bands at 910 k-points) on 16 vCPUs (AMD EPYC), summing to 7.0 min.", "BoltzTraP2, band interpolation and Boltzmann transport, 5 runs (18 atoms, 9 bands): from 2 s (130 irreducible k-points) to 7 s (910 irreducible k-points) on 4 vCPUs (Intel Xeon), summing to 18 s.", "Together these used 1.9 vCPU-hours."]}}